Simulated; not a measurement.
{"formula": "KPb2LaCl8", "space_group": "Pmmm", "property": "spin–orbit splittings at the band edges", "method": {"name": "r²SCAN with spin–orbit coupling", "program": "dft", "known_error": "In our tests on 11 semiconductors with no atom heavier than tellurium, r²SCAN's split-off energies were typically 5% under the measured ones (in Carrier and Wei, arXiv:cond-mat/0403409), while its gaps are usually too narrow, and its spin splittings have had only one test against measurement (Sakano et al., arXiv:1205.3005)."}, "notes": ["The bands, and so the gap, were made self-consistent with spin–orbit coupling, with no atom moved.", "The crystal has an inversion, which with time reversal keeps every level twofold, so no band's spins are split.", "Coordinates of k are in the reciprocal axes of the conventional cell.", "The remaining notes are on the crystal's structure and ground state.", "Without spin–orbit coupling, the gap in r²SCAN+rVV10 of a halide of Tl or Pb is typically about 10% too narrow.", "With spin–orbit coupling a gap in r²SCAN+rVV10 is usually too narrow, so it needn't be nearer the real one than the gap without."], "caution": "The crystal's structure or ground state is in some doubt; see the notes after the results.", "values": {"r²SCAN_gap_without_the_coupling_eV": 3.8, "r²SCAN_gap_with_the_coupling_eV": 3.31, "valence_top_at": "zone-boundary point k = (0, 0.5, 0)", "conduction_bottom_at": "zone-boundary point k = (0, 0.5, 0)", "valence_spin_splitting_meV": 0, "valence_spin_splitting_coefficient_α_eV_Å": 0, "conduction_spin_splitting_meV": 0, "conduction_spin_splitting_coefficient_α_eV_Å": 0}, "structure": {"cell": {"a": 4.95, "b": 7.017, "c": 9.814}, "sites": [["K", "1a", 0, 0, 0], ["Pb", "2t", 0.5, 0.5, 0.2339], ["La", "1c", 0, 0, 0.5], ["Cl", "2o", 0.5, 0.2618, 0], ["Cl", "2p", 0.5, 0.2335, 0.5], ["Cl", "4u", 0, 0.2516, 0.2666]], "relaxed_in": "r²SCAN+rVV10", "starting_structure": "a calculated one from the Alexandria database"}, "ground_state": {"method": "r²SCAN+rVV10", "program": "dft", "energy_above_hull_meV_per_atom": 47, "magnetic_order": "none"}, "notes_on_the_results": {"notes": ["Without the coupling, the conduction edge at the zone-boundary point k = (0, 0.5, 0) has three levels within 354 meV. With it, the second pair of levels there lies 649 meV higher than the first, and the third 740 meV higher. The closest fit to one threefold level has a split-off energy of 630 meV. That doesn't count as a value, since levels so far apart may be unrelated, and fit by chance.", "Without the coupling, the valence edge isn't a threefold level that lies clear of the other bands, so it gets no split-off energy.", "The remaining notes are on the crystal's structure and ground state.", "The crystal's relaxation moved far from the starting structure.", "The crystal's relaxation began in space group P2/m with 12 atoms in the primitive cell, and ended within 0.03 Å of the higher symmetry of space group Pmmm."]}, "run_times": {"this_property": ["r²SCAN single point, 2 runs (12 atoms): 10 s (36 k-points) and 16 s (108 k-points) on 4 vCPUs (Intel Xeon).", "r²SCAN single point with band energies (12 atoms, 36 k-points, bands at 56 k-points): 5 s on 16 vCPUs (Intel Xeon).", "r²SCAN single point with band energies (12 atoms, 36 k-points, bands at 4 k-points): 9 s on 4 vCPUs (Intel Xeon).", "r²SCAN+SOC single point with band energies (12 atoms, 36 k-points, with a search for the band edges over many further k-points): 13 s on 16 vCPUs (Intel Xeon).", "Together these used 7.1 vCPU-minutes."]}}